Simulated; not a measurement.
{"material": "amorphous SiO₂/largely crystalline HfO₂ with an oxide layer of 75% Al and 25% B", "family": "dipole layers between amorphous silica and largely crystalline hafnia", "design": {"dopant": "Al", "codopant": "B", "share": 25}, "added_cations_1e14_per_cm2": {"Al": 5.44, "B": 1.81}, "method": "Learned potentials made this structure. NEP89 quenched the two films, and PET-MAD relaxed them, and then, with every mass set to 25 u, melted the middle of the stack at 5000 K, held it at 3200 K for 4.5 ps, cooled it to 1400 K in 9 ps and then to 100 K, and relaxed it. r²SCAN at 500 eV (PAW, Γ point, dipole correction) then relaxed it for up to 12 steps, towards 0.12 eV/Å. Atoms tagged 0 stayed where the potentials put them, and those tagged 2 moved as one body. The undoped stacks' and crystalline oxides' values were calculated beforehand in the DFT code, with the same PAW files. A threshold shift is the vacuum step of a blank, which is the same stack with a layer of HfO₂, less this stack's.", "check_against_measurements": "This method missed its check: for six elements, differences between mean shifts were 0.32 V off, where 0.25 was allowed and predicting no change gives 0.44. That supports a large change's direction, and not its size. The other quantities are unchecked. Measured with Al alone, in other stacks: +40 mV for each 10¹⁴/cm² (Suarez-Segovia et al., IEEE Electron Device Letters), and +0.12 V for 0.56 nm of its oxide (Zheng et al., IEEE Transactions on Electron Devices, 2022). No measured shift was compared for B.", "limits": "There is no silicon channel, gate metal or fixed charge, and the layer was put at the interface by hand. The potentials have no explicit long-range electrostatics. PET-MAD's energies favour large dipoles more than r²SCAN's do, so it probably exaggerates differences between layers. The slab's free faces can set its gap. The melt's height is fixed by an assumed volume for each oxide, which the added thickness mostly repeats.", "note": "This is one small glass. Its step scatters from glass to glass by 0.6 to 1.2 V, depending on the layer, so only the mean of many is a prediction. A state's shares are as the DFT code divides it among the atoms, and another division would give other shares.", "zero_of_the_shifts": "The blank only adds HfO₂ to HfO₂, which should shift nothing, yet its vacuum step lies 0.26 ± 0.05 V from that of the stack with no layer, for an unknown cause. So the zero of these shifts is unsure by about that much, and those from the blank were mostly more negative than the measured ones.", "threshold_shift_of_all_cells_V": {"mean": 0.13, "standard_error": 0.077, "cells": 128, "mean_from_the_stack_with_no_layer": 0.394}, "r2SCAN": {"vacuum_step_hafnia_less_silica_eV": -1.253, "slab_gap_eV": 4.5, "highest_filled_state_shares": {"O": 0.95, "Si": 0.0, "Hf": 0.05, "Al": 0.0, "B": 0.0}, "lowest_empty_state_shares": {"O": 0.48, "Si": 0.01, "Hf": 0.49, "Al": 0.02, "B": 0.0}, "threshold_shift_V": -0.113, "largest_force_left_eV_per_angstrom": 0.106, "dopants": {"Al": {"effective_coordination_number": 3.87, "oxygen_bond_angstrom": 1.775, "share_of_its_oxygens_on_Si": 0.45, "share_of_its_oxygens_on_Hf": 0.5}, "B": {"effective_coordination_number": 2.98, "oxygen_bond_angstrom": 1.403, "share_of_its_oxygens_on_Si": 0.0, "share_of_its_oxygens_on_Hf": 0.67}}, "Si_O_Si_bridges": 42, "oxygens_on_one_Si": 12, "O_O_bonds": 0}, "structure_from_the_learned_potentials": {"cell_angstrom": [10.5, 10.5, 29.0], "elements": "O O O O O Si Si O Si Si Si Si O O O O O O Si O O O Si O Si Si O Si Si O O O O O O Si O O O O Si O O O O Si Si Si O O O Si Si Si O O O O O O O Si O O O Si O O Si Si O O Hf O O O Hf Hf O O O O Hf O O Hf O O Hf O Hf O O O Hf O O O O O Hf Hf O O O O O O O Hf O O O O O O O Hf Hf Hf Hf O O O O O Hf O O Hf Hf O O Hf Hf O O Hf Hf O Hf Hf O O Al Al B Al O O O O B O O O Al O Al O O O O Al", "tags": "00011101110100101100001110110011101000110001010010101100001001111000111112211211212111211122221112222112222221121112112221112222221211211211122111111111111111111111", "positions_angstrom": [[0.65, 7.372, 8.888], [7.923, 1.244, 9.117], [8.606, 9.774, 6.104], [4.43, 3.198, 14.776], [3.064, 0.109, 11.282], [7.768, 6.861, 10.323], [7.054, 9.508, 6.546], [6.517, 7.688, 10.968], [8.105, 2.827, 9.465], [5.83, 8.412, 12.224], [3.577, 5.791, 7.479], [3.557, 8.111, 13.647], [9.646, 9.429, 8.411], [1.666, 3.479, 5.552], [9.01, 7.9, 10.376], [0.365, 2.667, 7.65], [1.878, 7.841, 13.321], [2.683, 5.782, 11.656], [6.63, 6.561, 7.282], [2.725, 1.775, 7.173], [2.504, 6.864, 6.88], [7.392, 6.573, 8.726], [2.966, 2.603, 15.004], [0.743, 1.402, 11.57], [5.906, 3.737, 14.305], [6.426, 0.661, 8.854], [5.269, 0.424, 9.907], [5.514, 3.371, 11.379], [10.016, 9.482, 6.843], [9.395, 3.806, 5.779], [9.577, 2.963, 10.099], [8.172, 5.588, 11.243], [5.712, 10.045, 12.188], [0.58, 0.2, 6.66], [4.855, 1.984, 11.92], [1.262, 1.297, 7.663], [8.175, 3.65, 8.092], [7.003, 2.709, 5.853], [6.829, 3.172, 10.427], [4.348, 4.106, 10.534], [0.353, 3.848, 6.503], [1.536, 0.612, 9.092], [5.041, 6.431, 7.57], [2.079, 2.584, 13.684], [3.737, 4.37, 6.733], [1.599, 6.18, 12.794], [5.783, 1.675, 6.162], [3.136, 2.977, 6.168], [10.174, 3.499, 12.511], [4.432, 2.27, 5.435], [2.502, 9.289, 16.71], [7.929, 3.869, 6.506], [2.882, 4.782, 10.393], [1.573, 0.208, 10.654], [6.676, 9.743, 8.119], [6.801, 7.912, 6.377], [5.627, 1.62, 7.796], [6.175, 0.134, 5.72], [4.247, 8.031, 12.192], [0.434, 5.36, 7.12], [0.163, 8.031, 6.427], [10.255, 8.515, 9.616], [0.688, 9.351, 10.705], [6.524, 8.064, 13.643], [3.945, 6.75, 14.364], [0.928, 6.899, 7.333], [2.892, 5.455, 8.91], [7.207, 5.324, 6.395], [4.676, 0.482, 11.382], [0.308, 3.0, 11.108], [1.634, 3.691, 10.492], [0.17, 6.218, 12.129], [8.343, 1.812, 15.756], [1.503, 0.151, 21.552], [10.247, 8.256, 23.562], [8.35, 8.981, 18.72], [6.644, 7.687, 18.211], [3.25, 1.567, 22.036], [8.616, 1.915, 17.79], [0.65, 3.85, 18.503], [6.751, 0.198, 23.507], [0.089, 9.989, 17.997], [10.248, 6.816, 22.039], [5.713, 8.908, 19.328], [5.047, 8.003, 16.84], [9.289, 4.067, 18.14], [4.998, 7.93, 21.749], [6.886, 6.437, 19.959], [1.069, 0.132, 16.231], [3.233, 1.375, 19.938], [4.999, 9.404, 23.137], [8.51, 5.402, 21.553], [3.249, 0.198, 23.508], [8.496, 7.928, 21.751], [4.771, 6.191, 16.022], [3.645, 3.767, 18.691], [7.901, 10.412, 15.485], [6.745, 8.256, 23.565], [4.999, 2.682, 21.745], [6.751, 5.447, 23.508], [4.999, 4.153, 23.136], [1.562, 0.316, 19.448], [9.354, 8.54, 13.384], [10.252, 5.447, 23.512], [3.249, 5.449, 23.51], [3.25, 8.258, 23.563], [8.51, 0.15, 21.553], [1.502, 5.401, 21.553], [10.251, 0.196, 23.51], [9.839, 8.05, 17.608], [1.665, 1.455, 17.777], [8.5, 2.679, 21.75], [3.584, 6.554, 19.707], [10.488, 8.736, 15.747], [1.039, 10.42, 14.014], [1.499, 7.929, 21.752], [3.951, 9.416, 14.457], [2.831, 7.744, 18.211], [3.248, 6.818, 22.038], [6.747, 6.818, 22.039], [1.5, 9.403, 23.138], [5.912, 4.155, 12.729], [9.022, 6.05, 18.919], [6.142, 5.047, 15.193], [5.004, 0.155, 21.552], [10.251, 3.006, 23.56], [8.5, 9.402, 23.138], [6.748, 3.008, 23.561], [1.502, 2.679, 21.748], [1.502, 4.152, 23.137], [8.529, 0.447, 19.284], [3.252, 3.007, 23.562], [6.716, 1.124, 19.82], [4.839, 5.04, 19.474], [6.748, 1.569, 22.037], [0.961, 7.423, 18.508], [10.24, 1.232, 19.97], [8.503, 4.153, 23.137], [4.89, 0.184, 19.315], [3.008, 9.401, 19.338], [8.026, 8.589, 14.78], [10.251, 1.566, 22.036], [5.0, 5.403, 21.551], [8.025, 7.567, 16.56], [3.981, 10.113, 16.073], [1.588, 5.265, 15.871], [7.997, 5.519, 19.788], [0.666, 1.614, 13.543], [10.367, 5.596, 16.289], [5.702, 5.786, 17.869], [4.927, 0.312, 17.36], [2.234, 3.582, 16.183], [9.344, 5.018, 15.478], [2.958, 1.098, 15.62], [2.838, 6.134, 16.787], [6.981, 2.566, 14.567], [9.332, 5.189, 12.525], [1.649, 5.377, 14.164], [0.436, 8.793, 13.952], [9.004, 5.374, 14.244], [8.732, 3.98, 16.184], [7.7, 4.2, 19.454], [10.235, 1.694, 15.115], [2.162, 3.152, 17.993]]}, "structure_after_r2SCAN": {"cell_angstrom": [10.5, 10.5, 29.0], "elements": "O O O O O Si Si O Si Si Si Si O O O O O O Si O O O Si O Si Si O Si Si O O O O O O Si O O O O Si O O O O Si Si Si O O O Si Si Si O O O O O O O Si O O O Si O O Si Si O O Hf O O O Hf Hf O O O O Hf O O Hf O O Hf O Hf O O O Hf O O O O O Hf Hf O O O O O O O Hf O O O O O O O Hf Hf Hf Hf O O O O O Hf O O Hf Hf O O Hf Hf O O Hf Hf O Hf Hf O O Al Al B Al O O O O B O O O Al O Al O O O O Al", "tags": "00011101110100101100001110110011101000110001010010101100001001111000111112211211212111211122221112222112222221121112112221112222221211211211122111111111111111111111", "positions_angstrom": [[0.65, 7.372, 8.888], [7.923, 1.244, 9.117], [8.606, 9.774, 6.104], [4.33, 3.317, 14.742], [3.046, 0.122, 11.273], [7.757, 6.877, 10.3], [7.054, 9.508, 6.546], [6.504, 7.726, 10.892], [8.095, 2.825, 9.455], [5.788, 8.402, 12.151], [3.577, 5.791, 7.479], [3.494, 8.071, 13.483], [9.646, 9.429, 8.411], [1.666, 3.479, 5.552], [9.006, 7.899, 10.368], [0.365, 2.667, 7.65], [1.824, 7.794, 13.178], [2.698, 5.725, 11.624], [6.63, 6.561, 7.282], [2.725, 1.775, 7.173], [2.504, 6.864, 6.88], [7.392, 6.573, 8.726], [2.902, 2.596, 14.914], [0.704, 1.398, 11.523], [5.848, 3.728, 14.245], [6.426, 0.661, 8.854], [5.266, 0.425, 9.902], [5.495, 3.347, 11.342], [10.016, 9.482, 6.843], [9.395, 3.806, 5.779], [9.568, 2.97, 10.068], [8.122, 5.587, 11.2], [5.688, 10.032, 12.18], [0.58, 0.2, 6.66], [4.858, 1.968, 11.924], [1.262, 1.297, 7.663], [8.175, 3.65, 8.092], [7.003, 2.709, 5.853], [6.816, 3.156, 10.409], [4.33, 4.036, 10.467], [0.353, 3.848, 6.503], [1.536, 0.612, 9.092], [5.041, 6.431, 7.57], [2.047, 2.552, 13.573], [3.737, 4.37, 6.733], [1.563, 6.132, 12.701], [5.783, 1.675, 6.162], [3.136, 2.977, 6.168], [10.135, 3.506, 12.466], [4.432, 2.27, 5.435], [2.459, 9.225, 16.548], [7.929, 3.869, 6.506], [2.878, 4.735, 10.36], [1.56, 0.203, 10.642], [6.676, 9.743, 8.119], [6.801, 7.912, 6.377], [5.627, 1.62, 7.796], [6.175, 0.134, 5.72], [4.206, 8.031, 12.035], [0.434, 5.36, 7.12], [0.163, 8.031, 6.427], [10.251, 8.509, 9.613], [0.681, 9.346, 10.702], [6.45, 7.986, 13.564], [3.876, 6.688, 14.163], [0.928, 6.899, 7.333], [2.892, 5.455, 8.91], [7.207, 5.324, 6.395], [4.659, 0.476, 11.374], [0.29, 3.005, 11.077], [1.624, 3.66, 10.45], [0.163, 6.163, 11.974], [8.281, 1.732, 15.609], [1.376, 0.046, 21.37], [10.12, 8.151, 23.381], [8.267, 8.904, 18.544], [6.565, 7.616, 18.029], [3.123, 1.462, 21.854], [8.512, 1.848, 17.621], [0.537, 3.749, 18.377], [6.624, 0.092, 23.325], [0.023, 9.883, 17.818], [10.121, 6.711, 21.857], [5.595, 8.812, 19.136], [5.048, 7.963, 16.596], [9.196, 3.996, 17.978], [4.872, 7.825, 21.567], [6.768, 6.349, 19.776], [1.013, 0.045, 16.084], [3.098, 1.3, 19.748], [4.872, 9.298, 22.956], [8.383, 5.297, 21.371], [3.122, 0.093, 23.327], [8.369, 7.823, 21.569], [4.716, 6.16, 15.831], [3.55, 3.691, 18.515], [7.879, 10.327, 15.341], [6.618, 8.151, 23.383], [4.872, 2.576, 21.564], [6.624, 5.341, 23.326], [4.872, 4.048, 22.954], [1.441, 0.222, 19.28], [9.293, 8.513, 13.199], [10.125, 5.342, 23.331], [3.122, 5.343, 23.328], [3.123, 8.153, 23.381], [8.383, 0.045, 21.371], [1.375, 5.295, 21.372], [10.124, 0.091, 23.328], [9.769, 7.953, 17.437], [1.555, 1.374, 17.612], [8.373, 2.574, 21.568], [3.471, 6.47, 19.546], [10.423, 8.648, 15.564], [1.015, 10.357, 13.867], [1.372, 7.824, 21.57], [3.868, 9.376, 14.292], [2.741, 7.659, 18.064], [3.121, 6.713, 21.856], [6.62, 6.712, 21.857], [1.373, 9.298, 22.956], [5.872, 4.159, 12.675], [8.919, 5.969, 18.766], [6.164, 5.048, 15.09], [4.877, 0.049, 21.37], [10.124, 2.901, 23.378], [8.373, 9.297, 22.956], [6.621, 2.902, 23.38], [1.375, 2.574, 21.567], [1.375, 4.047, 22.956], [8.404, 0.358, 19.113], [3.125, 2.902, 23.38], [6.6, 1.028, 19.648], [4.74, 4.964, 19.299], [6.622, 1.464, 21.855], [0.884, 7.337, 18.36], [10.115, 1.125, 19.79], [8.376, 4.047, 22.955], [4.769, 0.092, 19.152], [2.909, 9.329, 19.173], [8.004, 8.5, 14.634], [10.124, 1.46, 21.854], [4.874, 5.298, 21.37], [7.979, 7.475, 16.403], [3.932, 10.054, 15.907], [1.509, 5.223, 15.773], [7.87, 5.432, 19.606], [0.652, 1.556, 13.452], [10.294, 5.594, 16.207], [5.567, 5.745, 17.699], [4.854, 0.247, 17.207], [2.096, 3.528, 16.071], [9.296, 5.021, 15.356], [2.928, 1.074, 15.49], [2.78, 6.104, 16.616], [6.844, 2.493, 14.512], [9.305, 5.195, 12.442], [1.542, 5.339, 14.072], [0.37, 8.749, 13.778], [8.963, 5.464, 14.146], [8.732, 3.912, 15.986], [7.559, 4.123, 19.246], [10.18, 1.613, 14.976], [2.058, 3.062, 17.869]]}, "run_times": ["melt and quench of 2 cells with the learned potential PET-MAD, 64 runs (164 atoms): 2,180 to 7,327 s each on 4 vCPUs (AMD EPYC, Intel Xeon).", "r²SCAN relaxation, 128 runs (164 atoms): 112 to 1,046 s each on 16 vCPUs (AMD EPYC, Intel Xeon).", "HSE06 single point, 4 runs (164 atoms): 366 to 703 s each on 16 vCPUs (AMD EPYC)."]}